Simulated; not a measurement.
{"formula": "K2MoO2S2", "space_group": "C2/c", "property": "infrared spectrum", "method": {"name": "r²SCAN+rVV10, from the harmonic vibrations at Γ and the Born charges, with the response to a field in r²SCAN", "program": "dft", "known_error": "In our tests of r²SCAN on 200 measured infrared and Raman lines of 41 crystals, half of the frequencies were within 1.6% and nine in ten within 7%, soft ones worst, but no intensity was compared with a measurement."}, "notes": ["By symmetry, the optical modes are 10Ag + 11Bg, seen in Raman spectra alone; and 9Au + 9Bu, seen in infrared spectra alone.", "Only a few kinds of bond are examined in naming a mode's motion, so it may also stretch others.", "The lines are at their harmonic, transverse frequencies. Stability away from Γ wasn't calculated. Intensities are areas, averaged over directions and for a mole of the formula as it's written. A relative one has the largest as 100, and is null where symmetry forbids the line. Brackets give the direction of the field that is absorbed. Only the main shares of the kinetic energy are given.", "The remaining notes are on the crystal's structure and ground state.", "The gap in r²SCAN+rVV10 is typically 20 to 30% too narrow, by our tests."], "caution": "Some of these results are doubtful; see the notes after them.", "values": {"infrared_active_lines": 18, "strongest_line_cm-1": 850, "its_intensity_km_per_mol": 628, "total_intensity_km_per_mol": 2167, "highest_polar_longitudinal_frequency_cm-1": 909, "lines": [{"frequency_cm-1": 42, "symmetry": "Bg", "relative_intensity": null, "raman_active": true, "kinetic_energy": "Mo 36%, K 31%, S 25%"}, {"frequency_cm-1": 72, "symmetry": "Ag", "relative_intensity": null, "raman_active": true, "kinetic_energy": "Mo 41%, K 30%, S 18%"}, {"frequency_cm-1": 79, "symmetry": "Bg", "relative_intensity": null, "raman_active": true, "kinetic_energy": "Mo 41%, K 33%, O 15%"}, {"frequency_cm-1": 93, "symmetry": "Au (∥ b)", "relative_intensity": 0, "raman_active": false, "kinetic_energy": "S 63%, K 24%"}, {"frequency_cm-1": 101, "symmetry": "Bu (⊥ b)", "relative_intensity": 1, "raman_active": false, "kinetic_energy": "S 88%"}, {"frequency_cm-1": 102, "symmetry": "Bg", "relative_intensity": null, "raman_active": true, "kinetic_energy": "S 55%, O 27%"}, {"frequency_cm-1": 103, "symmetry": "Ag", "relative_intensity": null, "raman_active": true, "kinetic_energy": "K 61%, S 29%"}, {"frequency_cm-1": 113, "symmetry": "Bu (⊥ b)", "relative_intensity": 4, "raman_active": false, "kinetic_energy": "K 77%, O 17%"}, {"frequency_cm-1": 116, "symmetry": "Bg", "relative_intensity": null, "raman_active": true, "kinetic_energy": "S 68%, O 17%"}, {"frequency_cm-1": 117, "symmetry": "Ag", "relative_intensity": null, "raman_active": true, "kinetic_energy": "K 77%, S 22%"}, {"frequency_cm-1": 122, "symmetry": "Au (∥ b)", "relative_intensity": 5, "raman_active": false, "kinetic_energy": "K 87%"}, {"frequency_cm-1": 124, "symmetry": "Ag", "relative_intensity": null, "raman_active": true, "kinetic_energy": "K 55%, S 37%"}, {"frequency_cm-1": 124, "symmetry": "Bg", "relative_intensity": null, "raman_active": true, "kinetic_energy": "K 67%, Mo 16%"}, {"frequency_cm-1": 124, "symmetry": "Bu (⊥ b)", "relative_intensity": 12, "raman_active": false, "kinetic_energy": "K 59%, S 22%"}, {"frequency_cm-1": 127, "symmetry": "Au (∥ b)", "relative_intensity": 6, "raman_active": false, "kinetic_energy": "K 75%, S 21%"}, {"frequency_cm-1": 134, "symmetry": "Au (∥ b)", "relative_intensity": 7, "raman_active": false, "kinetic_energy": "K 83%"}, {"frequency_cm-1": 134, "symmetry": "Bg", "relative_intensity": null, "raman_active": true, "kinetic_energy": "K 83%"}, {"frequency_cm-1": 137, "symmetry": "Bu (⊥ b)", "relative_intensity": 2, "raman_active": false, "kinetic_energy": "S 39%, O 29%, K 27%"}, {"frequency_cm-1": 142, "symmetry": "Bu (⊥ b)", "relative_intensity": 15, "raman_active": false, "kinetic_energy": "K 72%, Mo 16%"}, {"frequency_cm-1": 145, "symmetry": "Ag", "relative_intensity": null, "raman_active": true, "kinetic_energy": "K 76%"}, {"frequency_cm-1": 152, "symmetry": "Bg", "relative_intensity": null, "raman_active": true, "kinetic_energy": "K 61%, S 19%"}, {"frequency_cm-1": 193, "symmetry": "Au (∥ b)", "relative_intensity": 0, "raman_active": false, "kinetic_energy": "S 80%"}, {"frequency_cm-1": 204, "symmetry": "Ag", "relative_intensity": null, "raman_active": true, "kinetic_energy": "S 90%"}, {"frequency_cm-1": 244, "symmetry": "Bu (⊥ b)", "relative_intensity": 0, "raman_active": false, "kinetic_energy": "O 53%, Mo 24%, S 21%", "motion": "turns MoO₂ groups"}, {"frequency_cm-1": 250, "symmetry": "Bg", "relative_intensity": null, "raman_active": true, "kinetic_energy": "O 49%, S 27%, Mo 23%", "motion": "turns MoO₂ groups"}, {"frequency_cm-1": 270, "symmetry": "Ag", "relative_intensity": null, "raman_active": true, "kinetic_energy": "O 86%", "motion": "turns MoO₂ groups"}, {"frequency_cm-1": 280, "symmetry": "Au (∥ b)", "relative_intensity": 0, "raman_active": false, "kinetic_energy": "O 83%, S 17%", "motion": "turns MoO₂ groups"}, {"frequency_cm-1": 290, "symmetry": "Bg", "relative_intensity": null, "raman_active": true, "kinetic_energy": "O 71%, S 26%", "motion": "turns MoO₂ groups"}, {"frequency_cm-1": 294, "symmetry": "Bu (⊥ b)", "relative_intensity": 13, "raman_active": false, "kinetic_energy": "O 79%", "motion": "turns MoO₂ groups"}, {"frequency_cm-1": 313, "symmetry": "Au (∥ b)", "relative_intensity": 2, "raman_active": false, "kinetic_energy": "O 89%", "motion": "bends MoO₂ groups"}, {"frequency_cm-1": 322, "symmetry": "Ag", "relative_intensity": null, "raman_active": true, "kinetic_energy": "O 88%", "motion": "bends MoO₂ groups"}, {"frequency_cm-1": 466, "symmetry": "Bu (⊥ b)", "relative_intensity": 85, "raman_active": false, "kinetic_energy": "S 63%, Mo 36%", "motion": "stretches Mo–S"}, {"frequency_cm-1": 467, "symmetry": "Ag", "relative_intensity": null, "raman_active": true, "kinetic_energy": "S 76%, Mo 21%", "motion": "stretches Mo–S"}, {"frequency_cm-1": 478, "symmetry": "Au (∥ b)", "relative_intensity": 14, "raman_active": false, "kinetic_energy": "S 76%, Mo 21%", "motion": "stretches Mo–S"}, {"frequency_cm-1": 500, "symmetry": "Bg", "relative_intensity": null, "raman_active": true, "kinetic_energy": "S 58%, Mo 37%", "motion": "stretches Mo–S"}, {"frequency_cm-1": 850, "symmetry": "Bu (⊥ b)", "relative_intensity": 100, "raman_active": false, "kinetic_energy": "O 79%, Mo 21%", "motion": "stretches Mo–O antisymmetrically"}, {"frequency_cm-1": 867, "symmetry": "Bg", "relative_intensity": null, "raman_active": true, "kinetic_energy": "O 79%, Mo 20%", "motion": "stretches Mo–O antisymmetrically"}, {"frequency_cm-1": 872, "symmetry": "Ag", "relative_intensity": null, "raman_active": true, "kinetic_energy": "O 91%", "motion": "stretches Mo–O symmetrically"}, {"frequency_cm-1": 882, "symmetry": "Au (∥ b)", "relative_intensity": 78, "raman_active": false, "kinetic_energy": "O 90%", "motion": "stretches Mo–O symmetrically"}]}, "structure": {"cell": {"a": 10.937, "b": 7.058, "c": 9.467, "beta": 120.68}, "sites": [["K", "8f", 0.2066, 0.0541, 0.3345], ["Mo", "4e", 0, 0.5731, 0.25], ["O", "8f", 0.1537, 0.4344, 0.3295], ["S", "8f", 0.0168, 0.24, 0.9475]], "relaxed_in": "r²SCAN+rVV10", "starting_structure": "a calculated one from the Materials Project"}, "ground_state": {"method": "r²SCAN+rVV10", "program": "dft", "energy_above_hull_meV_per_atom": 0, "magnetic_order": "none"}, "notes_on_the_results": {"notes": ["The second strongest line, at 466 cm⁻¹, is 85% as strong as the strongest, so a small error could make them change places.", "The Born charges, as means over directions and each element's atoms, are 1.25 for K, 3.09 for Mo, −1.50 for O and −1.30 for S. A line's dipole needn't follow from the mean Born charges, since their principal values run from 2.65 to 3.97 for Mo, from −2.85 to −0.60 for O and from −2.53 to −0.68 for S."]}, "run_times": {"this_property": ["r²SCAN+rVV10 finite-difference Γ-point phonons with their ground state (14 atoms, 48 k-points): 1.8 min on 16 vCPUs (Intel Xeon).", "r²SCAN DFPT permittivity and Born charges with their ground state (14 atoms, 48 k-points, further k-points of its own for the field's response): 15 s on 16 vCPUs (AMD EPYC).", "Together these used 33 vCPU-minutes."]}}